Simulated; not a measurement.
{"formula": "GdCuSn", "space_group": "P6_3mc", "property": "orbital make-up of the electronic states", "method": {"name": "r²SCAN, with Löwdin's projections of the states", "program": "our DFT code", "known_error": "In our tests on 61 crystals, our DFT code and VASP agreed within 0.05 eV on a centre and 1 point on a share nine times in ten, but another choice of orbitals often changes a share by 10 to 60% of itself, and typically moves a centre by 0.1 eV, or by 0.3 for an early metal's d and 0.7 for a metal's p."}, "notes": ["Our DFT code projects the states on free atoms' orbitals, made orthogonal by Löwdin's method, and our own script averages over energy, so counts and shares are approximate.", "A shell's centre is the mean energy of the middle 80% of its filled states, over all its element's atoms, and its marks are the means around their 10% and 90% points. Its count includes its share of the bonds, so a formally empty shell has one too.", "r²SCAN puts Gd's filled 4f states about 3 eV too high, and its empty ones too low.", "Energies are from the Fermi level, and states are counted down to −12 eV, or −17 for Gd 5d, Sn 5s and Sn 5p. A shell may have gaps between its marks, so its centre is a mean and needn't be a level. Weight in a distant band can pull a mark far out, and the centre too.", "Densities of states are of both spins, and are converged to about 5%, except beside narrow peaks and in dips. Those at the Fermi level are averaged over about 0.1 eV, so beside a steep edge they take in its tail.", "The rest of the states lies in shells that aren't named, such as most elements' outer s, or in no orbital, as between the atoms. Most metals' empty p shells aren't projected on, so their neighbours' counts and shares take in part of that weight.", "The d shell of Gd is wide enough to take in part of the neighbours' states, so its weight in the filled states and at the Fermi level can be too high.", "These states are calculated without spin–orbit coupling, which would split Gd 4f and Sn 5p.", "The remaining notes are on the crystal's structure and ground state.", "A real form can lie above another if it is made at high pressure or temperature. DFT can also misrank two forms, as r²SCAN puts rutile above anatase, and hcp Co above bcc.", "r²SCAN can choose the wrong magnetic order in a metal."], "values": {"filled_shells": {"Gd 5d": {"electrons_per_atom": 2.3, "centre_eV": -2.57, "lower_mark_eV": -6.7, "upper_mark_eV": -0.8}, "Gd 4f": {"electrons_per_atom": 7.0, "centre_eV": -5.63, "lower_mark_eV": -5.7, "upper_mark_eV": -5.6}, "Cu 3d": {"electrons_per_atom": 9.7, "centre_eV": -3.28, "lower_mark_eV": -3.8, "upper_mark_eV": -2.6}, "Sn 5s": {"electrons_per_atom": 1.4, "centre_eV": -7.85, "lower_mark_eV": -8.8, "upper_mark_eV": -4.4}, "Sn 5p": {"electrons_per_atom": 3.2, "centre_eV": -2.51, "lower_mark_eV": -4.7, "upper_mark_eV": -1.0}}, "states_at_the_fermi_level_per_eV_per_atom": 0.11, "mean_states_per_eV_per_atom_in_ranges_from_the_fermi_level": {"−1.5 to 0 eV": 0.54, "−0.3 to 0 eV": 0.076, "0 to 0.3 eV": 0.2, "0 to 1.5 eV": 1.28}, "shares_at_the_fermi_level_percent": {"Gd 5d": 58, "Sn 5p": 22, "Cu 3d": 9, "Gd 4f": 3, "Sn 5s": 1, "the rest": 6}, "states_at_the_fermi_level_per_eV_per_atom_of_its_element": {"Gd 5d": 0.19, "Gd 4f": 0.01, "Cu 3d": 0.03, "Sn 5s": 0.002, "Sn 5p": 0.071}}, "structure": {"cell": {"a": 4.539, "c": 7.38}, "sites": [["Gd", "2a", 0, 0, 0], ["Cu", "2b", "1/3", "2/3", 0.1818], ["Sn", "2b", "1/3", "2/3", 0.7688]], "relaxed_in": "r²SCAN", "starting_structure": "a calculated one from the Materials Project"}, "ground_state": {"method": "r²SCAN", "program": "our DFT code", "energy_above_hull_meV_per_atom": 6, "magnetic_order": "antiferromagnetic"}, "notes_on_the_results": {"notes": ["Within 1.5 eV of the Fermi level the density of states, per eV and atom and averaged over about 0.1 eV, is highest (7.49) at the upper end of that range. Within 1.5 eV of the Fermi level it is lowest (0.073) at −0.15 eV.", "The remaining notes are on the crystal's structure and ground state.", "The crystal lies 6 meV per atom above another structure of this formula, one built by analogy with a form of GdAuSn, in space group F-43m."]}, "run_times": {"this_property": ["Our DFT code, r²SCAN single point with density of states (12 atoms, 200 k-points, 1,215-point k-mesh for the density of states, spin-polarised): 1.9 min on 16 vCPUs (AMD EPYC)."]}}